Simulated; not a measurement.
{"formula": "PtCu5", "space_group": "C2/m", "property": "orbital make-up of the electronic states", "method": {"name": "r²SCAN, with Löwdin's projections of the states", "program": "our DFT code", "known_error": "In our tests on 61 crystals, our DFT code and VASP agreed within 0.05 eV on a centre and 1 point on a share nine times in ten, but another choice of orbitals often changes a share by 10 to 60% of itself, and typically moves a centre by 0.1 eV, or by 0.3 for an early metal's d and 0.7 for a metal's p."}, "notes": ["Our DFT code projects the states on free atoms' orbitals, made orthogonal by Löwdin's method, and our own script averages over energy, so counts and shares are approximate.", "A shell's centre is the mean energy of the middle 80% of its filled states, over all its element's atoms, and its marks are the means around their 10% and 90% points. Its count includes its share of the bonds, so a formally empty shell has one too.", "Energies are from the Fermi level, and states are counted down to −12 eV. A shell may have gaps between its marks, so its centre is a mean and needn't be a level. Weight in a distant band can pull a mark far out, and the centre too.", "Densities of states are of both spins, and are converged to about 5%, except beside narrow peaks and in dips. Those at the Fermi level are averaged over about 0.1 eV, so beside a steep edge they take in its tail.", "These states are calculated without spin–orbit coupling, which would split Pt 5d."], "caution": "Some of these results are doubtful; see the notes after them.", "structure": {"cell": {"a": 8.102, "b": 3.674, "c": 5.164, "beta": 108.05}, "sites": [["Pt", "2a", 0, 0, 0], ["Cu", "2c", 0, 0, 0.5], ["Cu", "4i", 0.3295, 0, 0.6606], ["Cu", "4i", 0.3346, 0, 0.1751]], "relaxed_in": "r²SCAN", "starting_structure": "a calculated one from the Alexandria database"}, "values": {"filled_shells": {"Pt 5d": {"electrons_per_atom": 9.3, "centre_eV": -3.36, "lower_mark_eV": -5.5, "upper_mark_eV": -1.0}, "Cu 3d": {"electrons_per_atom": 9.8, "centre_eV": -2.78, "lower_mark_eV": -4.5, "upper_mark_eV": -1.4}}, "states_at_the_fermi_level_per_eV_per_atom": 0.3, "mean_states_per_eV_per_atom_in_ranges_from_the_fermi_level": {"−1.5 to 0 eV": 0.97, "−0.3 to 0 eV": 0.33, "0 to 0.3 eV": 0.28, "0 to 1.5 eV": 0.26}, "shares_at_the_fermi_level_percent": {"Cu 3d": 32, "Pt 5d": 15, "the rest": 53}, "states_at_the_fermi_level_per_eV_per_atom_of_its_element": {"Pt 5d": 0.28, "Cu 3d": 0.12}}, "ground_state": {"method": "r²SCAN", "program": "our DFT code", "energy_above_hull_meV_per_atom": 10, "magnetic_order": "none"}, "notes_on_the_results": {"notes": ["Within 1.5 eV of the Fermi level the density of states, per eV and atom and averaged over about 0.1 eV, is highest (2.43) at the lower end of that range. Within 1.5 eV of the Fermi level it is lowest (0.24) at +0.65 eV.", "The rest of the states lies in shells that aren't named, such as most elements' outer s, or in no orbital, as between the atoms. At the Fermi level it is so large that the named shells are a poor description. Most metals' empty p shells aren't projected on, so their neighbours' counts and shares take in part of that weight."]}, "run_times": {"this_property": ["Our DFT code, r²SCAN single point with density of states (6 atoms, 847 k-points, 5,600-point k-mesh for the density of states): 36 s on 16 vCPUs (AMD EPYC)."]}}